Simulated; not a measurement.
{"material": "amorphous Zn₁O₀.₇₃N₀.₁₈ on 4H-SiC", "family": "amorphous insulators on GaN and silicon carbide", "design": {"channel": "4H-SiC", "host": "Zn", "guest": null, "share": 0.3, "nitrogen": 0.2}, "what": "one cell of amorphous Zn₁O₀.₇₃N₀.₁₈", "formula": "Zn77N14O56", "method": "Quenched from the melt with the learned potential PET-MAD, which also gave the vibrations, and relaxed with its cell in r²SCAN (our DFT code). The gap with vibrations is from one snapshot, so its difference from the gap at rest is noisy. A gap is at Γ. It passes over one filled level for every 20 anions, and up to as many empty ones that are spread over fewer than ten atoms. The optical permittivity is from r²SCAN in VASP.", "check_against_measurements": {"summary": "Barriers for holes were compared with 18 photoemission values from three groups, mostly of simple oxides on GaN. A change of insulator within one group's values was 0.63 eV off, against 1.03 eV for predicting no change, but among the metal oxides alone it was hardly better than predicting no change. Barriers for electrons failed the same check (1.6 eV off, no better than no change), and oxynitrides, the interface's own dipole and the other properties are unchecked.", "properties": {"barrier for holes": {"bar": "missed, with an error in a change of 0.63 eV, where 0.5 was allowed and predicting no change gives 1.03", "least_change_taken_as_resolved": "0.65 eV"}}, "failed": {"barrier for electrons": "an error in a change of 1.63 eV, against a bar of 0.50 and 1.60 for predicting no change"}}, "known_limit": "Against 12 measured cases on GaN and SiC, ten of this method's conduction edges were within about 0.8 eV, as often high as low. MgO's was about 3 eV too low, and that of an oxide of Al and Ti 1.5 eV too high. So a change in the barrier for electrons between insulators was no better than predicting none.", "caveats": ["By our own rule, a cell is partly crystallised if its cations' strongest Bragg peak is over half a perfect crystal's. Glassy ones have 0.15 to 0.4 of it, and some lie between.", "The hybrid's gaps of these glasses can miss those of real films by about 2 eV either way. Silica's is 9.9 eV against a measured 8.9 (Afanas'ev and Stesmans, 2000), and MgO's barriers on GaN are 2.3 eV for holes and 0.1 for electrons, against a measured 1.2 and 2.8 (Supardan and colleagues, 2019)."], "quench_ps": 15.3, "partly_crystallised": false, "density_g_cm3": 5.058, "optical_permittivity_zz": 4.744, "gap_ev": {"r2scan": 1.077, "hse06": 2.083, "dielectric_dependent_pbe0": 2.474, "dielectric_dependent_pbe0_with_vibrations": 2.284}, "cations": {"Zn": {"anions_around": 3.571, "median_bond_angstrom": 1.964}}, "largest_force_left_ev_angstrom": 0.054, "structure_from_learned_potential": {"lattice_angstrom": [[12.672, 0.0, 0.0], [0.0, 12.672, 0.0], [0.0, 0.0, 12.672]], "sites_fractional": [["O", 0.9415, 0.9332, 0.0857], ["Zn", 0.1854, 0.4474, 0.7288], ["Zn", 0.5518, 0.1305, 0.6147], ["Zn", 0.3845, 0.4624, 0.0704], ["Zn", 0.4272, 0.0197, 0.0313], ["Zn", 0.9589, 0.4444, 0.161], ["O", 0.1632, 0.5789, 0.9145], ["O", 0.5085, 0.5131, 0.1333], ["Zn", 0.2054, 0.9939, 0.9521], ["O", 0.5372, 0.9968, 0.5239], ["N", 0.2066, 0.2996, 0.765], ["O", 0.827, 0.9898, 0.8959], ["Zn", 0.1508, 0.4644, 0.0254], ["Zn", 0.7555, 0.961, 0.7716], ["O", 0.4827, 0.6418, 0.9265], ["Zn", 0.6013, 0.9092, 0.9464], ["O", 0.8592, 0.766, 0.2309], ["O", 0.2998, 0.7277, 0.115], ["N", 0.3462, 0.0215, 0.9044], ["O", 0.6381, 0.4508, 0.8933], ["Zn", 0.1943, 0.3575, 0.4787], ["O", 0.9354, 0.9786, 0.5967], ["O", 0.9657, 0.1459, 0.9894], ["Zn", 0.7596, 0.6325, 0.2008], ["Zn", 0.047, 0.9597, 0.494], ["Zn", 0.7719, 0.2516, 0.1685], ["Zn", 0.1986, 0.6993, 0.0058], ["O", 0.6829, 0.6393, 0.7966], ["Zn", 0.0038, 0.6115, 0.9595], ["Zn", 0.2505, 0.3074, 0.9083], ["Zn", 0.5787, 0.8342, 0.1647], ["Zn", 0.0107, 0.2688, 0.28], ["N", 0.6521, 0.2976, 0.0911], ["O", 0.6025, 0.2568, 0.5459], ["O", 0.7496, 0.8912, 0.4522], ["N", 0.2593, 0.5673, 0.6767], ["Zn", 0.7083, 0.3351, 0.954], ["Zn", 0.4937, 0.6325, 0.4686], ["O", 0.9682, 0.158, 0.7184], ["O", 0.4598, 0.8729, 0.0727], ["O", 0.6844, 0.8449, 0.0531], ["Zn", 0.8185, 0.7157, 0.7706], ["Zn", 0.3139, 0.8795, 0.1595], ["Zn", 0.2521, 0.9827, 0.382], ["Zn", 0.5801, 0.5612, 0.0027], ["Zn", 0.1184, 0.0173, 0.2269], ["Zn", 0.3473, 0.2176, 0.4113], ["N", 0.6972, 0.0703, 0.6801], ["O", 0.255, 0.4982, 0.1388], ["Zn", 0.5589, 0.1992, 0.014], ["O", 0.8712, 0.3333, 0.242], ["Zn", 0.8437, 0.1086, 0.6214], ["O", 0.513, 0.7769, 0.4706], ["Zn", 0.5421, 0.5999, 0.257], ["Zn", 0.6772, 0.1872, 0.4256], ["Zn", 0.7589, 0.0867, 0.9896], ["N", 0.8959, 0.6181, 0.8518], ["Zn", 0.9226, 0.0748, 0.1479], ["Zn", 0.0533, 0.0172, 0.7121], ["Zn", 0.2751, 0.625, 0.2273], ["O", 0.7209, 0.5705, 0.0648], ["N", 0.4695, 0.496, 0.4989], ["O", 0.0257, 0.4247, 0.6964], ["O", 0.1279, 0.6669, 0.2875], ["O", 0.0487, 0.7154, 0.0652], ["Zn", 0.234, 0.357, 0.209], ["N", 0.3588, 0.3126, 0.2907], ["O", 0.9024, 0.5594, 0.2445], ["Zn", 0.4059, 0.7457, 0.9999], ["Zn", 0.6861, 0.9754, 0.5566], ["Zn", 0.0785, 0.2075, 0.0699], ["Zn", 0.3879, 0.4339, 0.3873], ["Zn", 0.9702, 0.9879, 0.9387], ["Zn", 0.6367, 0.426, 0.1632], ["Zn", 0.371, 0.8918, 0.8198], ["O", 0.088, 0.3975, 0.2583], ["O", 0.0727, 0.8005, 0.5395], ["N", 0.1913, 0.9557, 0.1029], ["Zn", 0.1059, 0.5232, 0.3451], ["Zn", 0.8166, 0.4561, 0.3295], ["Zn", 0.3767, 0.7753, 0.3735], ["Zn", 0.8545, 0.845, 0.5734], ["Zn", 0.9543, 0.5149, 0.774], ["O", 0.7679, 0.218, 0.8828], ["Zn", 0.8265, 0.7627, 0.3755], ["Zn", 0.4632, 0.2253, 0.2309], ["N", 0.843, 0.6984, 0.5109], ["N", 0.8114, 0.1978, 0.4946], ["Zn", 0.5554, 0.3944, 0.5652], ["Zn", 0.213, 0.8386, 0.594], ["O", 0.8567, 0.4424, 0.4747], ["O", 0.7745, 0.8327, 0.7024], ["N", 0.0696, 0.291, 0.5209], ["O", 0.3774, 0.3797, 0.9498], ["O", 0.09, 0.9761, 0.8536], ["Zn", 0.2226, 0.5995, 0.5275], ["Zn", 0.4836, 0.0136, 0.3739], ["N", 0.0415, 0.1453, 0.2075], ["O", 0.612, 0.0615, 0.9463], ["Zn", 0.4899, 0.3795, 0.8527], ["O", 0.5273, 0.8629, 0.8226], ["Zn", 0.5668, 0.7227, 0.8285], ["Zn", 0.3104, 0.0405, 0.6056], ["O", 0.0698, 0.5592, 0.4953], ["Zn", 0.9506, 0.2272, 0.4721], ["O", 0.6787, 0.5066, 0.2823], ["Zn", 0.0778, 0.2614, 0.6794], ["O", 0.5725, 0.1551, 0.327], ["O", 0.3481, 0.0741, 0.4495], ["O", 0.2907, 0.7687, 0.8853], ["Zn", 0.4153, 0.1265, 0.8301], ["O", 0.7072, 0.4603, 0.6169], ["O", 0.1848, 0.3079, 0.0469], ["Zn", 0.6291, 0.0671, 0.2072], ["O", 0.3651, 0.9084, 0.3047], ["O", 0.243, 0.4858, 0.4146], ["Zn", 0.6291, 0.8301, 0.3785], ["Zn", 0.9928, 0.6801, 0.2081], ["O", 0.7695, 0.0963, 0.1451], ["Zn", 0.9973, 0.4314, 0.5392], ["O", 0.3461, 0.8883, 0.6613], ["N", 0.1137, 0.9378, 0.3588], ["Zn", 0.1397, 0.7868, 0.3848], ["O", 0.329, 0.3086, 0.5315], ["Zn", 0.39, 0.5083, 0.6326], ["O", 0.405, 0.6363, 0.3146], ["Zn", 0.817, 0.8549, 0.1114], ["O", 0.4914, 0.1177, 0.1285], ["O", 0.2668, 0.743, 0.4769], ["Zn", 0.4677, 0.8725, 0.5792], ["O", 0.9991, 0.4699, 0.0226], ["Zn", 0.0778, 0.8605, 0.0881], ["O", 0.5254, 0.2281, 0.8601], ["O", 0.1647, 0.9967, 0.605], ["Zn", 0.6371, 0.5041, 0.7452], ["Zn", 0.3163, 0.2611, 0.6709], ["Zn", 0.9889, 0.6786, 0.521], ["Zn", 0.7847, 0.5661, 0.5416], ["Zn", 0.7658, 0.3333, 0.5529], ["Zn", 0.6491, 0.1462, 0.8068], ["O", 0.6338, 0.7233, 0.2607], ["O", 0.4079, 0.1367, 0.6762], ["O", 0.5861, 0.9409, 0.279], ["Zn", 0.7713, 0.5749, 0.9266], ["Zn", 0.9121, 0.1819, 0.8538], ["O", 0.4988, 0.4369, 0.714], ["Zn", 0.2624, 0.6489, 0.8013]]}, "structure_after_r2scan": {"lattice_angstrom": [[12.725, -0.311, -0.249], [-0.311, 12.901, -0.176], [-0.249, -0.176, 12.266]], "sites_fractional": [["O", 0.9382, 0.936, 0.0911], ["Zn", 0.1901, 0.443, 0.7295], ["Zn", 0.5491, 0.1281, 0.6155], ["Zn", 0.3912, 0.4611, 0.0751], ["Zn", 0.4187, 0.011, 0.04], ["Zn", 0.9683, 0.4254, 0.1602], ["O", 0.1591, 0.579, 0.9101], ["O", 0.5195, 0.5193, 0.1367], ["Zn", 0.2029, 0.9925, 0.9483], ["O", 0.5304, 0.9934, 0.5281], ["N", 0.2114, 0.2982, 0.7581], ["O", 0.8337, 0.0155, 0.8836], ["Zn", 0.1501, 0.4678, 0.0222], ["Zn", 0.7488, 0.9535, 0.7691], ["O", 0.4833, 0.6469, 0.9258], ["Zn", 0.5878, 0.9092, 0.9418], ["O", 0.863, 0.7505, 0.2232], ["O", 0.3015, 0.7346, 0.116], ["N", 0.3439, 0.0182, 0.9034], ["O", 0.6363, 0.4487, 0.8953], ["Zn", 0.2007, 0.3647, 0.473], ["O", 0.9303, 0.9768, 0.5914], ["O", 0.9666, 0.1466, 0.9992], ["Zn", 0.7869, 0.6113, 0.1935], ["Zn", 0.0383, 0.9536, 0.4867], ["Zn", 0.7755, 0.2535, 0.1782], ["Zn", 0.1925, 0.7049, 0.0035], ["O", 0.6707, 0.6369, 0.7885], ["Zn", 0.9999, 0.6044, 0.9507], ["Zn", 0.2505, 0.3041, 0.9083], ["Zn", 0.5923, 0.8385, 0.1625], ["Zn", 0.0407, 0.2688, 0.316], ["N", 0.653, 0.2972, 0.1017], ["O", 0.5996, 0.2563, 0.5531], ["O", 0.7443, 0.8916, 0.4522], ["N", 0.264, 0.5603, 0.6739], ["Zn", 0.7073, 0.3379, 0.9603], ["Zn", 0.5087, 0.6387, 0.4879], ["O", 0.971, 0.159, 0.7192], ["O", 0.4761, 0.8739, 0.0565], ["O", 0.6873, 0.844, 0.0416], ["Zn", 0.8126, 0.7034, 0.7609], ["Zn", 0.2995, 0.8776, 0.1724], ["Zn", 0.2474, 0.986, 0.3859], ["Zn", 0.5837, 0.572, 0.0021], ["Zn", 0.1184, 0.0248, 0.2264], ["Zn", 0.3534, 0.2291, 0.4065], ["N", 0.6959, 0.0669, 0.6822], ["O", 0.264, 0.5036, 0.1345], ["Zn", 0.5626, 0.1921, 0.0164], ["O", 0.8848, 0.329, 0.2539], ["Zn", 0.8432, 0.104, 0.6266], ["O", 0.5117, 0.7804, 0.4982], ["Zn", 0.5557, 0.6103, 0.2642], ["Zn", 0.6726, 0.1876, 0.4314], ["Zn", 0.7606, 0.084, 0.9954], ["N", 0.8906, 0.6029, 0.8345], ["Zn", 0.9222, 0.081, 0.1585], ["Zn", 0.0478, 0.0172, 0.7087], ["Zn", 0.2845, 0.6293, 0.2274], ["O", 0.7278, 0.579, 0.0536], ["N", 0.4828, 0.5013, 0.4985], ["O", 0.0303, 0.4144, 0.6899], ["O", 0.1373, 0.6665, 0.2778], ["O", 0.0449, 0.7195, 0.0549], ["Zn", 0.2411, 0.3606, 0.2017], ["N", 0.3685, 0.323, 0.2839], ["O", 0.925, 0.5483, 0.246], ["Zn", 0.4046, 0.7445, 0.0011], ["Zn", 0.6836, 0.9812, 0.5502], ["Zn", 0.0792, 0.2153, 0.0834], ["Zn", 0.3904, 0.4541, 0.3759], ["Zn", 0.9704, 0.9937, 0.9459], ["Zn", 0.6339, 0.4259, 0.1698], ["Zn", 0.3588, 0.8902, 0.8172], ["O", 0.1005, 0.3951, 0.2527], ["O", 0.0634, 0.7998, 0.5321], ["N", 0.1918, 0.9574, 0.1037], ["Zn", 0.1098, 0.5268, 0.3355], ["Zn", 0.8316, 0.4539, 0.3333], ["Zn", 0.3791, 0.7728, 0.393], ["Zn", 0.8467, 0.8398, 0.5686], ["Zn", 0.9505, 0.5006, 0.76], ["O", 0.7703, 0.2252, 0.8913], ["Zn", 0.7871, 0.7503, 0.3624], ["Zn", 0.4676, 0.232, 0.2278], ["N", 0.8315, 0.6938, 0.5017], ["N", 0.8029, 0.1996, 0.5089], ["Zn", 0.5472, 0.3868, 0.559], ["Zn", 0.2042, 0.8444, 0.5917], ["O", 0.8549, 0.4403, 0.4862], ["O", 0.7788, 0.8271, 0.7071], ["N", 0.0677, 0.2962, 0.491], ["O", 0.386, 0.3639, 0.9603], ["O", 0.081, 0.9727, 0.8529], ["Zn", 0.2187, 0.6061, 0.5291], ["Zn", 0.4738, 0.0161, 0.3751], ["N", 0.0481, 0.1512, 0.221], ["O", 0.6146, 0.0572, 0.944], ["Zn", 0.4908, 0.3682, 0.8564], ["O", 0.5204, 0.8573, 0.7914], ["Zn", 0.5615, 0.722, 0.8187], ["Zn", 0.3073, 0.0432, 0.604], ["O", 0.0665, 0.5644, 0.4869], ["Zn", 0.9365, 0.232, 0.4757], ["O", 0.696, 0.5158, 0.2844], ["Zn", 0.0777, 0.2604, 0.6754], ["O", 0.5649, 0.1554, 0.3307], ["O", 0.3467, 0.0873, 0.4431], ["O", 0.2877, 0.7672, 0.8838], ["Zn", 0.4159, 0.1225, 0.8327], ["O", 0.7053, 0.4584, 0.6238], ["O", 0.1828, 0.3143, 0.0448], ["Zn", 0.6265, 0.0698, 0.2116], ["O", 0.3599, 0.9016, 0.3189], ["O", 0.2473, 0.4941, 0.4136], ["Zn", 0.6059, 0.8442, 0.3914], ["Zn", 0.9989, 0.6769, 0.2018], ["O", 0.7687, 0.0993, 0.1547], ["Zn", 0.003, 0.4335, 0.5289], ["O", 0.3388, 0.8979, 0.6573], ["N", 0.1098, 0.9326, 0.3518], ["Zn", 0.1381, 0.7868, 0.3784], ["O", 0.3322, 0.3194, 0.531], ["Zn", 0.3887, 0.5032, 0.6232], ["O", 0.4161, 0.6404, 0.3199], ["Zn", 0.8199, 0.8414, 0.1079], ["O", 0.4895, 0.1173, 0.1293], ["O", 0.2587, 0.7445, 0.4792], ["Zn", 0.4845, 0.8774, 0.6235], ["O", 0.9989, 0.4693, 0.0204], ["Zn", 0.0705, 0.8639, 0.0893], ["O", 0.5318, 0.2234, 0.8612], ["O", 0.1599, 0.0009, 0.6021], ["Zn", 0.6202, 0.4991, 0.742], ["Zn", 0.3302, 0.2683, 0.6738], ["Zn", 0.9776, 0.675, 0.5048], ["Zn", 0.7772, 0.5629, 0.5433], ["Zn", 0.7615, 0.3338, 0.5672], ["Zn", 0.6537, 0.1456, 0.809], ["O", 0.6416, 0.7379, 0.2768], ["O", 0.408, 0.1417, 0.6758], ["O", 0.5775, 0.9449, 0.2787], ["Zn", 0.7687, 0.5592, 0.9108], ["Zn", 0.906, 0.1737, 0.857], ["O", 0.4838, 0.4193, 0.7118], ["Zn", 0.2634, 0.6445, 0.7996]]}, "run_times": ["r²SCAN and HSE06 on the channel's crystal in our DFT code (8 atoms): 8 s on 16 vCPUs (Intel Xeon).", "melt, quench and vibrations of the glass with PET-MAD, 6 runs (147 atoms): 2,649 to 4,424 s each on 4 vCPUs (AMD EPYC).", "r²SCAN relaxation of the glass in our DFT code, with no result: 371 s on 16 vCPUs (AMD EPYC).", "r²SCAN relaxation of the glass in our DFT code, 5 runs (147 atoms): 238 to 810 s each on 16 vCPUs (AMD EPYC, Intel Xeon).", "levels of the glass in our DFT code, once with HSE06 and twice with dielectric-dependent PBE0, 5 runs (147 atoms): 733 to 990 s each on 16 vCPUs (AMD EPYC).", "melt and quench of the insulator on the channel with PET-MAD, 10 runs (318 atoms): 708 to 2,526 s each on 16 vCPUs (AMD EPYC, Intel Xeon).", "r²SCAN relaxation of the stack in our DFT code, 10 runs (414 atoms): 269 to 983 s each on 16 vCPUs (AMD EPYC, Intel Xeon)."]}